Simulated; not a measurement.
{"formula": "Eu2B5O9(OH)·H2O", "space_group": "P1", "property": "Bader charges", "method": {"name": "r²SCAN, with Bader's analysis of the density", "program": "our DFT code", "known_error": "In our tests on over 100 crystals, our DFT code's and VASP's mean charges of an element differed by 0.01 e in the median, and by about 0.3 e at most, in perchlorates, where our DFT code's match a calculation with all the electrons."}, "notes": ["Sites are numbered by element in the order of the structure's list, and are given only where an element's atoms differ by 0.05 e or more.", "A Bader charge is not an oxidation state: in a salt it's usually smaller, and in an alloy it also counts how the atoms share the space.", "Our own script averages the atoms' charges, and gives any maximum of the density on a bond between two like atoms of a non-metal or metalloid to those atoms.", "The remaining notes are on the crystal's structure and ground state.", "r²SCAN can make the volume of a compound of divalent Eu 5% too small.", "r²SCAN puts europium's filled 4f states too high, so the real gap may be much wider than r²SCAN's.", "r²SCAN can choose the wrong magnetic order, or give one to a crystal that really has none."], "caution": "The crystal's structure or ground state is in some doubt; see the notes after the results.", "structure": {"cell": {"a": 6.382, "b": 6.495, "c": 6.518, "alpha": 76.21, "beta": 60.87, "gamma": 61.37}, "sites": [["Eu", "1a", 0, 0, 0], ["Eu", "1a", 0.1779, 0.3902, 0.4174], ["H", "1a", 0.0551, 0.9184, 0.482], ["H", "1a", 0.3679, 0.8808, 0.5023], ["H", "1a", 0.7849, 0.9036, 0.5413], ["B", "1a", 0.3381, 0.3454, 0.9241], ["B", "1a", 0.5766, 0.4388, 0.5127], ["B", "1a", 0.5856, 0.5852, 0.8292], ["B", "1a", 0.5914, 0.9035, 0.9786], ["B", "1a", 0.8282, 0.4929, 0.0716], ["O", "1a", 0.0825, 0.3414, 0.0751], ["O", "1a", 0.1851, 0.996, 0.5615], ["O", "1a", 0.3483, 0.5463, 0.9753], ["O", "1a", 0.4113, 0.3394, 0.6737], ["O", "1a", 0.5031, 0.8384, 0.8621], ["O", "1a", 0.5341, 0.1324, 0.9942], ["O", "1a", 0.6295, 0.4256, 0.2851], ["O", "1a", 0.6716, 0.5498, 0.5765], ["O", "1a", 0.7572, 0.744, 0.0756], ["O", "1a", 0.8202, 0.4409, 0.87], ["O", "1a", 0.9676, 0.8568, 0.4243]], "relaxed_in": "r²SCAN", "starting_structure": "a guess, made by putting other elements into another crystal's structure, and relaxing or resizing it with learned potentials"}, "values": {"mean_charges_e": {"Eu": 1.66, "H": 0.6, "B": 2.43, "O": -1.57}, "charges_of_unlike_sites_e": {"H1": 0.65, "H2": 0.56, "H3": 0.6, "O1": -1.63, "O2": -1.31, "O3": -1.63, "O4": -1.64, "O5": -1.62, "O6": -1.63, "O7": -1.63, "O8": -1.62, "O9": -1.63, "O10": -1.62, "O11": -1.3}, "mean_basin_volumes_Å3": {"Eu": 18.5, "H": 2.1, "B": 1.3, "O": 14.3}}, "ground_state": {"method": "r²SCAN", "program": "our DFT code", "energy_above_hull_meV_per_atom": 7, "magnetic_order": "ferromagnetic", "kind_of_order_is_decided_in_this_method": false}, "notes_on_the_results": {"notes": ["The remaining notes are on the crystal's structure and ground state.", "Going by its formulas, the lowest mixture of competing phases holds more trivalent Eu than the crystal does. r²SCAN binds that ion too weakly, and so puts the crystal too low against that mixture.", "The magnetic order is undecided, since the lowest states are too close to rank with confidence.", "The gap depends on the order: in r²SCAN and on the same k-points, another state, with opposed spins and no net moment, has a gap that is 0.09 eV wider."]}, "run_times": {"this_property": ["Our DFT code, r²SCAN single point with Bader charges (21 atoms, 216 k-points, spin-polarised): 2.3 min on 16 vCPUs (Intel Xeon)."]}}